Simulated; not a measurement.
{"formula": "Ti2In5", "space_group": "P4/mbm", "property": "surface energy and work function", "of": {"face": "(3 1 0)", "termination": "In, with Ti at 0.49 Å beneath it as cut"}, "method": {"name": "r²SCAN on a slab", "program": "dft", "known_error": "In our r²SCAN tests on four faces of Fe and Ni, work functions were 0.25 to 1.0 eV too low, and Fe's mean surface energy matched measurement; other magnets' are untested."}, "notes": ["The slab was started in the crystal's magnetic order, and no other was tried at the face.", "The surface stress is rough: in our test on one face of a metal, it went from 0.8 to 1.9 N/m with the mesh and the thickness.", "The moments are sizes, for each element's outermost atoms, however deep those lie. Each is within a sphere whose radius is about 0.4 of its atom's shortest bond, so a change in that bond at the face changes the value by that alone.", "The cut isn't flat, but goes round some atoms.", "The cut breaks 21.0 Ti–In (2.96 to 3.08 Å) and 12.6 In–In (3.01 to 3.25 Å) bonds per nm², for the two new faces together.", "The slab is bare and stoichiometric. A learned potential (PET-OMat) chose its cut and starting positions, from which r²SCAN relaxed it. A reconstruction may have been missed, and no other thickness was tried.", "The remaining notes are on the crystal's structure and ground state.", "r²SCAN can give a metal moments that are too large, or that the real one lacks, and can choose the wrong order."], "values": {"surface_energy_J_per_m2": 1.02, "work_function_eV": 4.16, "tensile_surface_stress_averaged_over_directions_N_per_m": 1.3, "outer_atoms_move_out_from_slab_middle_A": {"In": 0.13}, "moment_within_spheres_of_topmost_atoms_μB": {"Ti": 1.26}, "their_moment_within_spheres_in_the_crystal_μB": {"Ti": 0.81}}, "structure": {"cell": {"a": 10.026, "c": 3.004}, "sites": [["Ti", "4g", 0.1798, 0.6798, 0], ["In", "2c", 0, 0.5, 0.5], ["In", "8j", 0.064, 0.207, 0.5]], "relaxed_in": "r²SCAN", "starting_structure": "a measured one from the Crystallography Open Database", "slab": {"atoms": 56, "thickness_A": 12.7, "surface_cell": {"a": 3.0, "b": 31.7, "gamma": 90.0}}}, "ground_state": {"method": "r²SCAN", "program": "dft", "energy_above_hull_meV_per_atom": 0, "magnetic_order": "antiferromagnetic"}, "notes_on_the_results": {"notes": ["Another cut of this face gives 1.05 J/m²."]}, "run_times": {"this_property": ["The learned potential PET-OMat, first guess at the structure, which DFT may not use (14 atoms): 11 s on 4 vCPUs (AMD EPYC).", "The learned potential PET-OMat, screening and relaxations of candidate slabs, 3 runs (at most 96 atoms): from 45 s (1 face) to 2.0 min (9 faces) on 16 vCPUs (Intel Xeon), summing to 3.5 min.", "r²SCAN relaxation in a fixed cell, 6 runs (spin-polarised, cell with vacuum): from 4.2 min (28 atoms, 36 k-points, 3 steps) to 67 min (56 atoms, 24 k-points, 5 steps) on 16 vCPUs (AMD EPYC), summing to 3.0 h.", "r²SCAN single point, 2 runs (56 atoms, 36 k-points, spin-polarised, cell with vacuum): 10 to 12 min each on 32 vCPUs.", "r²SCAN single point, 8 runs (spin-polarised): from 2.0 min (14 atoms, 756 k-points) to 33 min (56 atoms, 54 k-points, cell with vacuum) on 16 vCPUs, summing to 70 min.", "Together these used 80 vCPU-hours.", "These runs were for 6 cuts of its faces together."]}}